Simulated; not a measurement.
{"formula": "KI", "space_group": "Fm-3m", "property": "dielectric response", "method": {"name": "r²SCAN perturbation theory for the field, and r²SCAN+rVV10 finite displacements for the vibrations, at 0 K", "program": "dft", "known_error": "In our tests against measurements, in r²SCAN, electronic permittivities of main-group and closed-shell compounds were typically 4% too high (65 crystals), and static ones under 20 were 4% off (85, mostly measured at room temperature)."}, "notes": ["The indices and the reflectance, at normal incidence, hold well below the gap and above the vibrations, and the polarisability is by Clausius and Mossotti's relation.", "The listed frequencies are harmonic, at Γ and transverse, with each degenerate set given once. Stability away from Γ wasn't calculated.", "The values leave out spin–orbit coupling.", "The remaining notes are on the crystal's structure and ground state.", "The gap of a halide in r²SCAN+rVV10 is typically 25 to 35% too narrow, by our tests.", "With spin–orbit coupling a gap in r²SCAN+rVV10 is usually too narrow, so it needn't be nearer the real one than the gap without."], "caution": "The crystal's structure or ground state is in some doubt; see the notes after the results.", "structure": {"cell": {"a": 7.005}, "sites": [["K", "4a", 0, 0, 0], ["I", "4b", 0.5, 0.5, 0.5]], "relaxed_in": "r²SCAN+rVV10", "starting_structure": "a measured one from the Crystallography Open Database"}, "values": {"static_permittivity": 4.72, "electronic_permittivity": 2.78, "ionic_permittivity": 1.94, "refractive_index": 1.67, "principal_refractive_indices": [1.668, 1.668, 1.668], "birefringence": 0.0, "reflectance_below_the_gap": 0.063, "electronic_polarisability_Å3_per_formula_unit": 7.64, "static_permittivity_tensor": [[4.72, 0, 0], [0, 4.72, 0], [0, 0, 4.72]], "electronic_permittivity_tensor": [[2.78, 0, 0], [0, 2.78, 0], [0, 0, 2.78]], "born_charges_e": [{"site": "K", "mean": 1.11}, {"site": "I", "mean": -1.11}], "infrared_active_frequencies_cm-1": [110], "permittivity_that_each_adds": [1.94], "other_optical_frequencies_cm-1": [], "highest_polar_longitudinal_frequency_cm-1": 143}, "measured": ["The measured highest infrared-active phonon that isn't an LO mode is 101 cm⁻¹, at room temperature, by far-infrared transmission, on a film (Fuller, thesis, 1965).", "The measured static permittivity is 4.68, at 4.2 K (quoted by Li, Journal of Physical and Chemical Reference Data, 1976).", "The measured electronic permittivity is 2.62 (quoted by Onishi and Fu, arXiv:2406.06783, 2024).", "The measured refractive index is 1.631, for light of 1,770 nm, at 311 K (quoted by Durvasula and Murarka, GACIAC HB-84-01, 1984).", "A measured frequency includes anharmonicity, which a harmonic one leaves out, and a mode that the measurement doesn't see can lie higher.", "A static permittivity can change greatly with temperature where a phonon is soft.", "An index that is measured with visible or near-infrared light lies above its long-wavelength limit, and the more so the nearer the light is to the gap.", "Measured: electronic permittivity 2.65 (290 K).", "Measured: electronic permittivity 2.69 (NaCl structure, square of refractive index).", "Measured: electronic permittivity 2.69 (rock-salt, square of optical refractive index).", "Measured: refractive index 1.68 (single crystal, Tl-activated).", "Measured: refractive index 1.667 (cubic, at 589 nm).", "Measured: refractive index 1.668 (powder, at 589 nm, grain immersion).", "Measured: static permittivity 4.94 (NaCl structure).", "Measured: static permittivity 4.94 (cubic, at 2 MHz).", "Measured: static permittivity 5.1 (cubic).", "Measured: zone-centre LO phonon 138 cm⁻¹ (NaCl structure, hyper-Raman).", "Measured: zone-centre LO phonon 141 cm⁻¹ (rock salt).", "Measured: zone-centre LO phonon 139 cm⁻¹ (cubic)."], "ground_state": {"method": "r²SCAN+rVV10", "program": "dft", "energy_above_hull_meV_per_atom": 0, "magnetic_order": "none"}, "notes_on_the_results": {"notes": ["The ions' part of the static permittivity comes from the vibration at 110 cm⁻¹, whose kinetic energy is 76% K and 24% I.", "The structure's symmetry forbids piezoelectricity.", "The remaining notes are on the crystal's structure and ground state.", "Only estimates put some other structures of this formula higher, so one may still be lower. They rest partly on a stored DFT result in the DFT code's r²SCAN, shifted by a fit to the scale of the DFT code's r²SCAN+rVV10, and partly on structures that a learned potential relaxed, and DFT didn't."]}, "run_times": {"this_property": ["r²SCAN+rVV10 finite-difference Γ-point phonons with their ground state (2 atoms, 5×5×5 k-mesh): 10 s on 4 vCPUs (Intel Xeon).", "r²SCAN DFPT permittivity and Born charges with their ground state (2 atoms, 5×5×5 k-mesh, further k-points of its own for the field's response): 8 s on 4 vCPUs (Intel Xeon).", "Together these used 72 vCPU-seconds."]}}